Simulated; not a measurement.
{"formula": "ScHfInGa", "space_group": "P4mm", "property": "Bader charges", "method": {"name": "r²SCAN, with Bader's analysis of the density", "program": "our DFT code", "known_error": "In our tests on over 100 crystals, our DFT code's and VASP's mean charges of an element differed by 0.01 e in the median, and by about 0.3 e at most, in perchlorates, where our DFT code's match a calculation with all the electrons."}, "notes": ["A Bader charge is not an oxidation state: in a salt it's usually smaller, and in an alloy it also counts how the atoms share the space.", "Our own script averages the atoms' charges, and gives any maximum of the density on a bond between two like atoms of a non-metal or metalloid to those atoms.", "Electrons between the atoms, as in an electride, count as an atom's unless the density has a maximum there.", "The values leave out spin–orbit coupling.", "The remaining notes are on the crystal's structure and ground state.", "r²SCAN can give a metal moments that are too large, or that the real one lacks, and can choose the wrong order."], "caution": "The crystal's structure or ground state is in some doubt; see the notes after the results.", "structure": {"cell": {"a": 3.068, "c": 8.496}, "sites": [["Sc", "1a", 0, 0, 0], ["Hf", "1a", 0, 0, 0.4566], ["In", "1b", 0.5, 0.5, 0.7264], ["Ga", "1b", 0.5, 0.5, 0.229]], "relaxed_in": "r²SCAN", "starting_structure": "a calculated one from the Alexandria database"}, "values": {"mean_charges_e": {"Sc": 1.26, "Hf": 0.88, "In": -0.92, "Ga": -1.22}, "mean_basin_volumes_Å3": {"Sc": 13.1, "Hf": 17.6, "In": 26.6, "Ga": 22.6}}, "ground_state": {"method": "r²SCAN", "program": "our DFT code", "energy_above_hull_meV_per_atom": 108, "magnetic_order": "ferromagnetic", "kind_of_order_is_decided_in_this_method": false}, "notes_on_the_results": {"notes": ["The remaining notes are on the crystal's structure and ground state.", "The magnetic order is undecided, since the lowest states are too close to rank with confidence."]}, "run_times": {"this_property": ["Our DFT code, r²SCAN single point with Bader charges (4 atoms, 3,200 k-points, spin-polarised): 5.8 min on 4 vCPUs (Intel Xeon)."]}}